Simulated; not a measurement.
{"formula": "Sr2DyNbO6", "space_group": "P2_1/c", "property": "point defect", "of": {"defect": "Zr on Dy's site"}, "method": {"name": "HSE06 supercell at one k-point, with the atoms held where r²SCAN left them after a search in PBEsol, and corrected for its size", "program": "VASP 6.6.1, with our DFT code for the band gap and the permittivities, and pydefect 0.10.1 for the correction"}, "notes": ["Charges from +1 to −1 were calculated, in a supercell of 80 atoms whose images lie 11.6 Å apart. There, at one mean-value k-point, away from Γ, VASP relaxed eleven defect structures with PBEsol, and then, with r²SCAN, the best at each charge that the defect held. A relaxation stops, often at its first step in the second functional, once it is predicted to gain under 4 meV more in the first or 8 meV in the second, and that gain is counted. One that runs out of steps may have up to 50 meV left. The size correction (after Kumagai and Oba) uses a static permittivity of 29 to 35 by axis.", "VASP then ran HSE06 on four of the defect's structures and on the perfect cell, with the atoms held. Those are the states that were stable in r²SCAN or might become so, with any other spin that lay lowest in PBEsol but that neither of the two could hold, and the hybrid hasn't tested any other charge. The valence-band top is the perfect cell's highest level, moved by r²SCAN's step from its k-point to the true top, and the gap of 4.9 eV is HSE06's by our DFT code. The 4f electrons of Dy are held in the core, so any band edge, level or trapping that they would bring is left out.", "Only the nearest neighbours are listed, so longer bonds may be left out.", "In such a compound of Nb, HSE06's gap may be too wide as well as too narrow, and the levels' depths err with it.", "The remaining notes are on the crystal's structure and ground state.", "Dy is calculated as trivalent, with its 4f electrons held in the core, so their moment and levels are left out. Its PAW file is pslibrary's, regenerated with an added f projector that was set by agreement with VASP.", "The gap in r²SCAN is usually too narrow, but the 4f levels that are left out, above all Pr's and Tb's, can really lie inside a wide gap, and make the real one narrower still."], "caution": "Some of these results are doubtful; see the notes after them.", "values": {"host_band_gap_eV": 4.87, "stable_charges": [1, 0], "further_charges_may_be_stable": true, "transition_levels": [{"charges": "+1/0", "above_valence_band_eV": 4.53, "below_conduction_band_eV": 0.34}]}, "structure": {"cell": {"a": 5.806, "b": 5.887, "c": 10.067, "beta": 125.01}, "sites": [["Sr", "4e", 0.2583, 0.0375, 0.7496], ["Dy", "2a", 0, 0, 0], ["Nb", "2d", 0.5, 0, 0.5], ["O", "4e", 0.1837, 0.0243, 0.2654], ["O", "4e", 0.2676, 0.6968, 0.0416], ["O", "4e", 0.351, 0.2253, 0.0453]], "relaxed_in": "r²SCAN", "starting_structure": "a calculated one from the Open Quantum Materials Database"}, "ground_state": {"method": "r²SCAN", "program": "our DFT code", "energy_above_hull_meV_per_atom": 0, "magnetic_order_without_4f_moments": "none"}, "notes_on_the_results": {"notes": ["As the Fermi level rises through the gap, the defect's charge goes from +1 to 0. (+1/0) lies 4.53 eV above the valence-band top and 0.34 eV below the conduction-band bottom. No negative state was found to be stable in the gap (but no starting structure put a second electron into the first one's distortion).", "Counting from the valence-band top, the study from r²SCAN's energies, in the same gap, has (+1/0) at 4.34 eV. That study's energy at a charge of 0 isn't plain r²SCAN's, whose self-interaction tends to spread a carrier. The trapped electron's energy is taken from its orbital, as calculated in the same structure without that carrier.", "At a charge of +1, it has 6 O at 2.12 Å, where Dy had 6 O at 2.24 Å. At a charge of 0, with one unpaired electron and 76% of the atoms' spin on one Nb, it has 6 O at 2.05 to 2.14 Å, where Dy had 6 O at 2.24 Å.", "With self-interaction taken out, the study in r²SCAN traps an electron 0.53 eV from the conduction-band bottom, at a charge of 0. Methods can differ by half an eV or more on such a carrier, even on one structure.", "Where Zr has a partly filled d or f shell, its levels are less sure, since its structures and spins come from semilocal functionals, and a hybrid too can misplace such a shell. At a charge of −1 the extra electrons spread widely from each of the search's usual starting structures that settled in PBEsol, whose conduction band lies too low. So four distorted starting structures were relaxed again at a k-point where that band lies 0.14 eV higher. None gave a settled structure with those electrons localised in the gap. A DX centre isn't ruled out."], "on_the_method": {"known_error": "Twenty donors' levels were 0.13 eV from measured ones on average, but the eight deeper than 0.1 eV were 0.3 off and the worst 1.2."}}, "run_times": {"this_property": ["Our DFT code, r²SCAN single point (20 atoms, 36 k-points): 15 s on 4 vCPUs (AMD EPYC).", "Our DFT code, HSE06 single point with band energies (20 atoms, 24 k-points, bands at 5 k-points): 1.9 min on 16 vCPUs (AMD EPYC).", "Our DFT code, r²SCAN single point with band energies (20 atoms, 64 k-points, bands at 4 k-points): 21 s on 4 vCPUs (AMD EPYC).", "Our DFT code, r²SCAN DFPT Γ-point phonons, permittivity and Born charges with their ground state (20 atoms, 36 k-points, 144-point k-mesh for the field's response in a reduced basis): 8.5 min on 16 vCPUs (AMD EPYC).", "pydefect, finite-size charge corrections, 17 runs: 2 to 3 s each on 4 vCPUs, summing to 48 s.", "Its runs, timed or not, include those on the perfect crystal, and the semilocal search for the defect's structures."]}}